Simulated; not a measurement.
{"formula": "CeH2CP2O6", "space_group": "C2/m", "property": "refractive index and optical absorption", "method": {"name": "r²SCAN+U by independent particles, moved to HSE06's gap, without excitons, local fields, phonons or spin–orbit coupling", "program": "dft", "known_error": "In our tests on 54 crystals with direct gaps over 1.2 eV, it missed the refractive index measured below the gap by 3% on average, while Abbe numbers were about a quarter too high, and absorption near the edge was often only half the measured."}, "notes": ["The onsets share the error of HSE06's gap. In our three tests on gaps that end in an empty f level, HSE06 without spin–orbit coupling lay 0 to 1.1 eV above the measured optical gap.", "Coordinates of k are in the reciprocal axes of the conventional cell.", "The remaining notes are on the crystal's structure and ground state.", "In our tests on UO₂, CeO₂ and CeF₃, the gap in r²SCAN+U was about 1 to 3 eV too narrow (against the measured gaps in Chen and Kaltsoyannis, J. Phys. Chem. C 126, 11426, 2022; Lukens et al., Chemical Science, 2023; and Itoh et al., Journal of Luminescence, 2009)."], "caution": "Some of these results are doubtful; see the notes after them.", "structure": {"cell": {"a": 8.391, "b": 13.757, "c": 5.347, "beta": 113.01}, "sites": [["Ce", "4g", 0, 0.233, 0], ["H", "4i", 0.0916, 0, 0.7566], ["H", "4i", 0.3102, 0, 0.982], ["C", "4i", 0.2244, 0, 0.7662], ["P", "8j", 0.2471, 0.3849, 0.369], ["O", "8j", 0.055, 0.362, 0.2903], ["O", "8j", 0.1449, 0.1192, 0.3266], ["O", "8j", 0.1966, 0.1925, 0.7909]], "relaxed_in": "r²SCAN+U (U = 1 eV on Ce)", "starting_structure": "a calculated one from the Materials Project"}, "values": {"refractive_index_at_long_wavelengths": 1.88, "electronic_permittivity": 3.53, "refractive_index_at_589_nm": 1.96, "refractive_index_at_589_nm_by_polarisation": {"at 21° from a": 1.89, "along b": 1.97, "at 44° from c": 2.02}, "birefringence_at_long_wavelengths": 0.106, "birefringence_at_589_nm": 0.13, "abbe_number": 11, "onset_of_direct_absorption_at_1_per_μm_eV": 3.08, "onset_above_band_gap_eV": 0.04, "onset_of_direct_absorption_at_10_per_μm_eV": 3.27, "direct_absorption_at_589_nm_per_μm": 0, "efficiency_of_an_ideal_solar_cell_0.5_μm_thick_by_direct_absorption_percent": 3.7}, "ground_state": {"method": "r²SCAN+U", "program": "dft", "energy_above_hull_meV_per_atom": 124, "magnetic_order": "none"}, "notes_on_the_results": {"notes": ["Every transition is moved up by 1.33 eV, which makes the least direct gap 3.05 eV, as in HSE06. That is also its band gap, to within 0.02 eV.", "The transition across r²SCAN+U's least direct gap, at a point near k = (0.23, 1, 0.1), is forbidden or nearly so: its Kane energy 2|p|²/m is under 0.01 eV. No transition at that point up to 3.0 eV higher has a mean Kane energy of 1 eV.", "Some polarisation reaches 1 per μm at 3.05 eV, and at 3.26 eV all of them do, a spread of 0.21 eV. The first polarisation lies at 20° from a and the last along b, 90° apart.", "Up to 10 eV, the mean ε₂, smoothed by 0.1 eV, has a peak of 3.1 at 4.0 eV.", "Sunlight (AM1.5G) offers 1.6 mA/cm² above the band gap of 3.04 eV, of which a film 500 nm thick on a mirror, with no reflection at its front, absorbs 1.5. With only the radiative loss of a perfect absorber with that gap, a film's efficiency would be 3.7%.", "Local fields, which are strong in a molecule or a molecular ion, would lower the index most along its bonds, and can halve the birefringence, though they hardly changed a carbonate's. r²SCAN+U misplaces the f levels of Ce, so the transitions from or to them are unreliable.", "Spin–orbit coupling, which is left out, narrows the band gap by 0.09 eV, and may move the onsets by as much."]}, "run_times": {"this_property": ["HSE06 single point with band energies (24 atoms, 45 k-points, bands at 9 k-points): 3.7 min on 16 vCPUs (AMD EPYC).", "r²SCAN+U single point with independent-particle optics, 2 runs (24 atoms, 175 k-points): 22 s (1 k-point for the optics, 57 empty bands) and 5.6 min (89 empty bands, k·p interpolation between the k-points) on 16 vCPUs (AMD EPYC).", "Together these used 2.6 vCPU-hours."]}}